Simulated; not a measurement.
{"formula": "Pt2CuZn", "space_group": "Fm-3m", "property": "Bader charges", "method": {"name": "r²SCAN, with Bader's analysis of the density", "program": "our DFT code", "known_error": "In our tests on over 100 crystals, our DFT code's and VASP's mean charges of an element differed by 0.01 e in the median, and by about 0.3 e at most, in perchlorates, where our DFT code's match a calculation with all the electrons."}, "notes": ["A Bader charge is not an oxidation state: in a salt it's usually smaller, and in an alloy it also counts how the atoms share the space.", "Our own script averages the atoms' charges, and gives any maximum of the density on a bond between two like atoms of a non-metal or metalloid to those atoms.", "Electrons between the atoms, as in an electride, count as an atom's unless the density has a maximum there.", "The values leave out spin–orbit coupling."], "values": {"mean_charges_e": {"Pt": -0.54, "Cu": 0.38, "Zn": 0.69}, "mean_basin_volumes_Å3": {"Pt": 17.6, "Cu": 10.0, "Zn": 9.7}}, "structure": {"cell": {"a": 6.029}, "sites": [["Pt", "8c", 0.25, 0.25, 0.25], ["Cu", "4a", 0, 0, 0], ["Zn", "4b", 0.5, 0.5, 0.5]], "relaxed_in": "r²SCAN", "starting_structure": "a calculated one from the Open Quantum Materials Database"}, "ground_state": {"method": "r²SCAN", "program": "our DFT code", "energy_above_hull_meV_per_atom": 1, "magnetic_order": "none"}, "notes_on_the_results": {"notes": ["The remaining notes are on the crystal's structure and ground state.", "The crystal's relaxation began in space group Pmmn with 8 atoms in the primitive cell, and ended within 0.03 Å of the higher symmetry of space group Fm-3m."]}, "run_times": {"this_property": ["Our DFT code, r²SCAN single point with Bader charges (4 atoms, 16×16×16 k-mesh): 15 s on 4 vCPUs (Intel Xeon)."]}}